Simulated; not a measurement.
{"formula": "CuAl3P2Se2", "space_group": "P-4m2", "property": "point defect", "of": {"defect": "Al on Cu's site"}, "method": {"name": "r²SCAN supercell at one k-point, searched from several starting structures in PBEsol, corrected for its size, and set against HSE06's band edges", "program": "VASP 6.6.1, with our DFT code for the band edges and the permittivity, and pydefect 0.10.1 for the correction"}, "notes": ["Charges from +2 to 0 were calculated, in a supercell of 64 atoms whose images lie 11.0 Å apart. There, at one mean-value k-point, away from Γ, VASP relaxed twelve defect structures with PBEsol, and then, with r²SCAN, the best at each charge that the defect held. A relaxation stops, often at its first step in the second functional, once it is predicted to gain under 4 meV more in the first or 8 meV in the second, and that gain is counted. One that runs out of steps may have up to 50 meV left. The size correction (after Kumagai and Oba) uses a static permittivity of 9.1 to 9.2 by axis.", "Only the nearest neighbours are listed, so longer bonds may be left out.", "The remaining notes are on the crystal's structure and ground state.", "r²SCAN puts Cu's and Ag's filled d levels too high, so such a compound's gap is typically 0.6 to 1.1 eV too narrow, and can close."], "caution": "Some of these results are doubtful; see the notes after them.", "structure": {"cell": {"a": 3.891, "c": 11.126}, "sites": [["Cu", "1a", 0, 0, 0], ["Al", "1d", 0, 0, 0.5], ["Al", "2f", 0.5, 0.5, 0.2558], ["P", "2g", 0, 0.5, 0.3773], ["Se", "2g", 0, 0.5, 0.8731]], "relaxed_in": "r²SCAN", "starting_structure": "a calculated one, made by putting other elements into a structure from the Materials Project or the Crystallography Open Database and relaxing it with the learned potential PET-OMat"}, "values": {"host_band_gap_eV": 1.91, "stable_charges": [2, 0], "further_charges_may_be_stable": true, "transition_levels": [{"charges": "+2/0", "above_valence_band_eV": 1.61, "below_conduction_band_eV": 0.3}], "formation_energy_with_fermi_level_at_valence_band_top_eV": {"+2": -0.66, "0": 2.55}, "formation_energy_with_fermi_level_in_mid_gap_eV": 1.24, "growth_for_these_energies": {"favours_the_defect": "most", "chemical_potentials_from_elements_at_0_K_eV": {"Al": -1.03, "Cu": 0.0}, "in_equilibrium_with": ["the phases into which the crystal would decompose, in its place", "elemental Cu", "solid CuAlSe₂ from the Materials Project", "solid CuAl₅Se₈ (structure by analogy)"]}, "opposite_growth": {"chemical_potentials_from_elements_at_0_K_eV": {"Al": -1.27, "Cu": -0.08}, "in_equilibrium_with": ["the phases into which the crystal would decompose, in its place", "solid AlP from the Materials Project", "solid Cu₂P from Alexandria", "solid CuP₂ from the Materials Project"], "adds_to_formation_energy_eV": 0.17}}, "ground_state": {"method": "r²SCAN", "program": "our DFT code", "energy_above_hull_meV_per_atom": 6, "magnetic_order": "none"}, "notes_on_the_results": {"notes": ["Aligned by the mean electrostatic potential, HSE06's valence-band top lies 0.67 eV below r²SCAN's, and its conduction-band bottom 0.03 eV above r²SCAN's, whose gap is 1.20 eV with the supercell's settings. Unless it is said below, a deep level stays put while those edges move, so its depth changes by that edge's shift.", "The level (+2/0) takes more than one electron at once (negative U), and there the charge +1 lies 0.25 eV higher with its electron self-trapped (and its self-interaction taken out).", "At a charge of +2, it has 4 Se at 2.40 Å, where Cu had 4 Se at 2.40 Å. At a charge of 0, it has 3 Se at 2.49 Å, 1 Cu at 2.77 Å and 2 Al at 2.80 Å, where Cu had 4 Se at 2.40 Å (of which 1 Se is now 3.80 Å away), and lies 1.5 Å off the site.", "These energies put the crystal 6 meV per atom above its competing phases of other formulas, which is within the functional's error, so it is taken as level with them, which narrows the chemical potentials' range or fixes them.", "No run was made at a negative charge, since the search stops where PBEsol shows no level of the defect's own for more electrons, so such a state isn't ruled out.", "These further numbers aren't settled. The distortion that traps the electron costs 0.63 eV, so that its light would peak at 1.23 eV.", "With the Fermi level at the valence-band top, the formation energy is 1.20 eV at a charge of +1. By these runs that charge is never stable.", "With the Fermi level less than 0.33 eV above the valence-band top its energy is below zero, so it would form until it had pushed the Fermi level back."], "on_the_method": {"known_error": "This sort of defect wasn't checked systematically, but donors' levels deeper than 0.1 eV were 0.4 eV from measured ones on average, and anion vacancies' 0.6 eV; formation energies were 0.5 eV off for Schottky and Frenkel pairs, nearly all in halides, and a like calculation of neutral oxygen vacancies was 0.8 eV off."}}, "run_times": {"this_property": ["Our DFT code, r²SCAN single point (8 atoms, 50 k-points): 7 s on 4 vCPUs (AMD EPYC).", "Our DFT code, HSE06 single point with band energies (8 atoms, 147 k-points, bands at 3 k-points): 71 s on 16 vCPUs (AMD EPYC).", "Our DFT code, r²SCAN single point with band energies (8 atoms, 128 k-points, bands at 4 k-points): 8 s on 4 vCPUs (AMD EPYC).", "Our DFT code, r²SCAN DFPT Γ-point phonons, permittivity and Born charges with their ground state (8 atoms, 128 k-points, further k-points of its own for the field's response): 35 s on 16 vCPUs (AMD EPYC).", "pydefect, finite-size charge corrections, 12 runs: 2 to 3 s each on 4 vCPUs, summing to 26 s.", "Its runs, timed or not, include those on the perfect crystal, and any on an element, but not those behind its hull of competing phases."]}}